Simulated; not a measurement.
{"material": "amorphous Ta₀.₈Sc₀.₂O₂.₃ on GaN", "family": "amorphous insulators on GaN and silicon carbide", "design": {"channel": "GaN", "host": "Ta", "guest": "Sc", "share": 0.2, "nitrogen": 0}, "what": "band alignment of amorphous Ta₀.₈Sc₀.₂O₂.₃ on GaN(0001)", "method": "The line-up is the mean of 10 stacks in r²SCAN, and the insulator's edges are the median of 6 vibrating cells in dielectric-dependent PBE0. All were quenched with the learned potential PET-MAD. The channel's edges are HSE06's, with spin–orbit coupling. The code is our DFT code, but for the channel's lattice and spin–orbit shift and the permittivity, which are VASP's. The interfaces are abrupt, with no interlayer. A stack has a gap if r²SCAN gives it over 0.3 eV at its one k-point. The others are averaged in, and the barriers are unsound if they are the majority. The optical permittivity is from r²SCAN in VASP.", "check_against_measurements": {"summary": "Barriers for holes were compared with 18 photoemission values from three groups, mostly of simple oxides on GaN. A change of insulator within one group's values was 0.63 eV off, against 1.03 eV for predicting no change, but among the metal oxides alone it was hardly better than predicting no change. Barriers for electrons failed the same check (1.6 eV off, no better than no change), and oxynitrides, the interface's own dipole and the other properties are unchecked.", "properties": {"barrier for holes": {"bar": "missed, with an error in a change of 0.63 eV, where 0.5 was allowed and predicting no change gives 1.03", "least_change_taken_as_resolved": "0.65 eV"}}, "failed": {"barrier for electrons": "an error in a change of 1.63 eV, against a bar of 0.50 and 1.60 for predicting no change"}}, "known_limit": "Against 12 measured cases on GaN and SiC, ten of this method's conduction edges were within about 0.8 eV, as often high as low. MgO's was about 3 eV too low, and that of an oxide of Al and Ti 1.5 eV too high. So a change in the barrier for electrons between insulators was no better than predicting none.", "caveats": ["By our own rule, a cell is partly crystallised if its cations' strongest Bragg peak is over half a perfect crystal's. Glassy ones have 0.15 to 0.4 of it, and some lie between.", "The hybrid's gaps of these glasses can miss those of real films by about 2 eV either way. Silica's is 9.9 eV against a measured 8.9 (Afanas'ev and Stesmans, 2000), and MgO's barriers on GaN are 2.3 eV for holes and 0.1 for electrons, against a measured 1.2 and 2.8 (Supardan and colleagues, 2019)."], "against_photoemission": "This very pair wasn't compared. In the check's Ta₂O₅ on GaN, the insulator's conduction edge over the channel's valence edge is 0.78 eV above one group's measured value, and the barrier for holes is 0.44 eV above one group's measured value. This design may miss by another amount.", "percent_of_stacks_with_a_gap": 100.0, "channel_gap_ev": 3.154, "values": {"electron_barrier_ev": 1.399, "hole_barrier_ev": 1.163, "insulator_gap_ev": 5.716, "density_g_cm3": 6.47, "optical_permittivity": 3.894}, "standard_errors_of_sampling": {"electron_barrier_ev": 0.12, "hole_barrier_ev": 0.111, "insulator_gap_ev": 0.136, "density_g_cm3": 0.153, "optical_permittivity": 0.092}, "partly_crystallised_but_counted_with_the_rest": {"stacks": "0 of 10", "cells_of_the_glass": "0 of 6"}, "definitions": "The barrier for holes is the channel's valence edge less the insulator's, and that for electrons is the insulator's conduction edge less the channel's. By our own rule, the glass's valence edge passes over one filled level for every 20 anions, which in oxides usually puts it 0.2 to 0.7 eV under the highest, and with nitrogen can put it further. Its conduction edge passes over up to as many empty levels that are spread over fewer than ten atoms.", "run_times": ["r²SCAN and HSE06 on the channel's crystal in our DFT code (4 atoms): 11 s on 16 vCPUs (Intel Xeon).", "melt, quench and vibrations of the glass with PET-MAD, 6 runs (99 atoms): 1,970 to 3,091 s each on 4 vCPUs (AMD EPYC).", "r²SCAN relaxation of the glass in our DFT code, 6 runs (99 atoms): 125 to 1,124 s each on 16 vCPUs (AMD EPYC, Intel Xeon).", "levels of the glass in our DFT code, once with HSE06 and twice with dielectric-dependent PBE0, 6 runs (99 atoms): 198 to 1,037 s each on 16 vCPUs (AMD EPYC, Intel Xeon).", "melt and quench of the insulator on the channel with PET-MAD, 10 runs (276 atoms): 581 to 1,950 s each on 16 vCPUs (AMD EPYC, Intel Xeon).", "r²SCAN relaxation of the stack in our DFT code, 10 runs (366 atoms): 359 to 1,039 s each on 16 vCPUs (AMD EPYC, Intel Xeon)."]}